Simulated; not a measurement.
{"formula": "Nd2CuO4", "space_group": "I4/mmm", "property": "the optical frequencies, with the atoms that move in each", "method": {"name": "lattice dynamics at Γ, starting from the crystal as relaxed in BLYP", "program": "our DFT code", "run_in": "BLYP", "as_run": ["Our DFT code calculated the vibrations at Γ by perturbation theory in BLYP, for the relaxed crystal."], "in_general": "The harmonic frequencies at the zone centre of the primitive cell are calculated in the ground state's own method and magnetic order, for a metal or an insulator. They leave out the longitudinal shift, anharmonicity and the rest of the zone, so they can't show that a crystal is stable. Against 15 or more crystals' measurements, r²SCAN's and HSE06's highest frequency was typically 2 or 3% off, more if soft. Our DFT code gives the force constants, or VASP the forces on displaced atoms, from which our own scripts take them. The scripts impose the crystal's symmetry and the acoustic sum rule, and find the modes.", "caveats": ["Our PAW files hold the 4f electrons of Nd in the core, as those of a trivalent ion, so its 4f moments and levels are left out unless a method treats that shell by name."]}, "notes": ["Our DFT code calculated the vibrations at Γ by perturbation theory in BLYP, for the relaxed crystal."], "structure": {"cell": {"a": 4.025, "c": 12.551}, "sites": [["Nd", "4e", 0, 0, 0.3495], ["Cu", "2a", 0, 0, 0], ["O", "4c", 0, 0.5, 0], ["O", "4d", 0, 0.5, 0.25]], "relaxed_in": "BLYP", "starting_structure": "a measured one from the Crystallography Open Database"}, "values": {"lowest_optical_vibration_at_Γ_in_cm⁻¹": 97, "highest_vibration_at_Γ_without_the_longitudinal_shift_in_cm⁻¹": 481}, "notes_on_the_results": {"notes": ["Optical vibrations at Γ in cm⁻¹, each with the element that has the largest share of its kinetic energy: 97 (×2, 46% Cu), 114 (×2, 99% Nd), 121 (75% Cu), 214 (100% Nd), 217 (100% O), 224 (84% O), 240 (×2, 73% O), 323 (100% O), 328 (×2, 89% O), 437 (×2, 90% O), 478 (97% O), 481 (×2, 99% O).", "Each element's frequency in cm⁻¹, if one of its atoms moved in every primitive cell, all in step, with the other atoms held, as a root mean square over sites and directions: Nd 136, Cu 180 and O 354. The root mean square of all the frequencies at Γ, with the three acoustic ones as zero, is 285 cm⁻¹."]}, "run_times": {"this_calculation": ["Our DFT code, BLYP DFPT Γ-point phonons with their ground state (7 atoms, 864 k-points): 2.6 min on 16 vCPUs (Intel Xeon)."]}}